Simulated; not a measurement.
{"formula": "Ba6Pt2As", "space_group": "C2/m", "property": "relaxed structure and formation energy", "method": {"name": "r²SCAN+rVV10", "program": "our DFT code", "known_error": "On layered crystals in our tests, it missed measured formation enthalpies by 0.08 eV per atom and volumes by 1.9% on average. Its competing phases and elements may have used any of our builds. Put on one zero, their energies agreed within 0.13 meV per atom in nine of ten, but about one magnetic run in fifty ended in another state."}, "notes": ["A learned potential took the relaxation's first steps, and DFT finished it. No distortion of lower symmetry was looked for, except any that an order of spins or orbitals brings, so the crystal may be unstable against one.", "The values with spin–orbit coupling rest on a further run, with no atom moved and the spins started along c. All the others leave it out. In our tests on six compounds, our DFT code and VASP differed by 0.01 eV per atom on average in the coupling's effect on the formation energy.", "The hull is built from a list of measured and predicted phases of these elements, in the same method. Most of those were relaxed by a learned potential and then loosely by DFT, which in a few left the potential's cell as it was.", "In our tests the cohesive energies of 22 transition metals missed by 0.4 eV per atom on average, and a compound carries its elements' errors in proportion.", "The states at the Fermi level are averaged over about 0.1 eV.", "A label such as Ba1 counts that element's sites, in the structure's order.", "The formation energy is relative to bcc Ba, fcc Pt and grey As.", "Our list of phases has no other structure of this formula, so none was compared."], "caution": "Some of these results are doubtful; see the notes after them.", "values": {"formation_energy_eV_per_atom": -0.786, "energy_above_hull_meV_per_atom": 46, "cohesive_energy_eV_per_atom": 3.97, "band_gap_eV": 0.0, "states_at_fermi_level_per_eV_per_atom": 0.47, "unenhanced_sommerfeld_coefficient_mJ_per_K2_per_mol_of_atoms": 1.1, "density_g_per_cm3": 5.09, "volume_Å3_per_atom": 46.77, "magnetic_order": "ferromagnetic", "kind_of_order_is_decided_in_this_method": false, "net_moment_μB_per_formula_unit": 0.41, "formation_energy_with_spin_orbit_eV_per_atom": -0.753, "band_gap_with_spin_orbit_eV": 0.0, "states_at_fermi_level_with_spin_orbit_per_eV_per_atom": 0.46, "dimensions_of_bonding": 2, "is_polar": false, "nearest_neighbours_Å": {"Ba–Pt": 3.1, "Ba–As": 3.21}, "neighbours": {"Ba1": "2 Pt at 3.15 Å and 1 As at 3.22 Å", "Ba2": "3 Pt (1 at 3.10 and 2 at 3.13 Å)", "Ba3": "1 Pt at 3.12 Å and 2 As at 3.21 Å", "Pt": "6 Ba at 3.10 to 3.15 Å [octahedron, angles 85 to 95°]", "As": "6 Ba (4 at 3.21 and 2 at 3.22 Å) [AsBa₆ octahedron, angles 84 to 96°]"}, "lowest_mixture_of_other_formulas": [{"formula": "Ba2Pt", "space_group": "R-3m", "share_of_atoms": 0.556, "formation_energy_eV_per_atom": -0.668, "structure_is_from": "Alexandria"}, {"formula": "Ba5As3", "space_group": "P6_3/mcm", "share_of_atoms": 0.296, "formation_energy_eV_per_atom": -1.288, "structure_is_from": "the Materials Project"}, {"formula": "Ba3Pt", "space_group": "R-3", "share_of_atoms": 0.148, "formation_energy_eV_per_atom": -0.534, "structure_is_from": "our own calculations"}], "energy_above_that_mixture_meV_per_atom": 46}, "structure": {"cell": {"a": 20.16, "b": 4.617, "c": 9.291, "beta": 103.25}, "sites": [["Ba", "4i", 0.1634, 0, 0.1066], ["Ba", "4i", 0.1745, 0, 0.5699], ["Ba", "4i", 0.4913, 0, 0.7558], ["Pt", "4i", 0.3324, 0, 0.6611], ["As", "2a", 0, 0, 0]], "relaxed_in": "r²SCAN+rVV10", "before_relaxation": {"source": "a calculated one from the Alexandria database", "space_group": "C2/m", "cell": {"a": 20.185, "b": 4.695, "c": 9.493, "beta": 102.55}, "sites": [["Ba", "4i", 0.1644, 0, 0.1099], ["Ba", "4i", 0.173, 0, 0.5667], ["Ba", "4i", 0.4927, 0, 0.7604], ["Pt", "4i", 0.333, 0, 0.6623], ["As", "2a", 0, 0, 0]]}}, "notes_on_the_results": {"notes": ["The strongest bonds, judged by their lengths, form layers, and the shortest contact between those is Ba–Ba at 4.85 Å.", "The relaxed crystal is itself among the listed phases, one from Alexandria.", "The magnetic order is undecided, since no order with opposed spins was tried. DFT often gives a metal weak moments that the real one lacks, so this one's may not be real."]}, "run_times": {"relaxation_and_ground_state": ["The learned potential PET-MAD, first guess at the structure, which DFT may not use (9 atoms): 10 s on 4 vCPUs (Intel Xeon).", "Our DFT code, r²SCAN+rVV10 single point, 2 runs (9 atoms): 15 s (96 k-points, light settings) and 35 s (25 k-points, spin-polarised) on 4 vCPUs (AMD EPYC).", "Our DFT code, r²SCAN+rVV10 single point, 2 runs (9 atoms, 96 k-points, spin-polarised, light settings): 16 s each on 16 vCPUs (AMD EPYC).", "Our DFT code, r²SCAN+rVV10 relaxation, 4 runs (9 atoms): from 17 s (240 k-points, 2 steps) to 56 s (96 k-points, spin-polarised, 6 steps) on 16 vCPUs (AMD EPYC), summing to 2.3 min.", "Our DFT code, r²SCAN+rVV10 single point with band energies (9 atoms, 240 k-points, bands at 182 k-points, spin-polarised): 55 s on 16 vCPUs (AMD EPYC).", "Our DFT code, r²SCAN+rVV10 single point with density of states (9 atoms, 64 k-points, 512-point k-mesh for the density of states, spin-polarised): 34 s on 16 vCPUs (AMD EPYC).", "Our DFT code, r²SCAN+rVV10+SOC single point with density of states (9 atoms, 64 k-points, 512-point k-mesh for the density of states): 2.1 min on 16 vCPUs (AMD EPYC).", "Together these used 1.8 vCPU-hours."]}}